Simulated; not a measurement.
{"film": "amorphous In–Zn oxide (In:Zn = 5:1)", "defect": "an oxygen vacancy", "method": "Plane-wave PAW DFT in VASP 6.6.1, with the potentials In_d, Ga_d_GW, Zn, O and H, at 450 eV, in a periodic amorphous cell of about 72 metal atoms, made self-consistent at the one k-point (¼, ¼, ¼). Each run begins with a rough one in PBEsol, which in a charged cell gives a BRMIX warning, as it starts from neutral atoms. Every run is a single point at a structure that r²SCAN relaxed in our DFT code, in a cell that a learned potential had quenched. A defect's structure is a minimum from a search about one site. It needn't be the lowest there, nor its charge the stable one. The cell has one defect for about 100 O, and a uniform background cancels any charge. Its O are matched to the perfect film's by the least movement, which also names any vacant site, and a distance from the defect is from the nearest of that site and its H. The O K edge is the absorption of X-rays by one O's 1s electron, in the dipole approximation, as the mean of three polarisations. The cell is made self-consistent, without spin, with a whole 1s electron or half of one taken from that O and from the cell, in the meta-GGA r²SCAN or LAK. With that density held, the empty levels are found at four special k-points. A line's energy is its level, plus the cost in total energy of the whole hole in the same functional, plus one constant for each method, which puts crystalline ZnO's highest peak at 537.6 eV, the median of seven published spectra, which span 1.1 eV. Lines are Gaussians, 1 eV wide at half height, and there are no vibrations or excitations of a second electron. Everything is for 528 to 548 eV. The edge is where the cross-section first reaches 0.25 Mb, the mean energy is weighted by it, and a peak is a maximum that stands out by 3% of the highest. An initial-state shift is the depth of r²SCAN's 1s level with no hole, less the mean in the perfect cell. For that, the levels of the half of the atoms that lie furthest from the defect are aligned with the perfect cell's. The O is the hydroxyl's, or at a vacancy the one within 4 Å whose level the vacancy changes most, up or down. It's compared with the O at the same site of the perfect film. A film's spectrum would be the mean over all its O. The initial-state shifts aren't corrected for the charged defect's periodic images or background. In, Ga and Zn count as bonded to O within 2.65, 2.35 and 2.5 Å, and to H within 2.45, 2.2 and 2.25, and H to O within 1.3.", "film's_making": "The film is modelled by 7 cubic, periodic and stoichiometric cells of 174 atoms, with no surface and no hydrogen of their own. A learned potential cooled each from a melt, at 30 K/ps from 1,900 to 700 K, at no pressure. Most compositions were cooled more slowly, but those like this one then tend to crystallise. 1 more of this film's cells was dropped for beginning to crystallise. r²SCAN relaxed the cells to zero pressure, though a cube keeps a shear stress of about 1 GPa, and aged them: it put a vacancy (neutral, and +2) or a proton at each O, or a hydride beside each metal atom, relaxed, undid that and relaxed again, and kept any form that was over 0.04 eV lower with no O–O or metal–metal bond. A wider search can still find lower ones. A sputtered or ALD film isn't made so, and its structure may differ.", "known_errors": "At three sites in r²SCAN with a whole hole, a 3×3×3 mesh in place of the four k-points changed the cross-section by 1% on average, and moved the edge and peaks by at most 0.1 eV, though a faint peak can come or go. No larger cell was tried, and no second code has repeated a spectrum.", "lab_check": "Six measured peaks of crystalline β-Ga₂O₃, In₂O₃ and Mg(OH)₂ were compared with our nearest ones. On the scale that we had fixed beforehand, from the highest peaks of ZnO and MgO, r²SCAN's with a whole hole were 1.0 eV off on average, or 30% of the peaks' spacing, which misses our bar of 15%. That matched different peaks of MgO, so after seeing the spectra we set the scale here on ZnO alone. On it the miss is 0.5 eV (15%) with a whole hole in either functional, which is no fresh test. Half a hole does as well on the oxides, but gives no separate first peak in the hydroxide. The heights weren't checked, and we found no measured spectrum of a film like these or of a defect.", "series": "O K edges: oxygen vacancies in amorphous In–Zn oxide (In:Zn = 5:1)", "cell": {"name": "cell 3, site 139", "atoms_with_no_defect": "In60 Zn12 O102", "side_Å": 13.24, "film's_density_g/cm³": 6.63}, "charge": "+2", "metals_about_the_vacant_site_in_the_perfect_film": "In4", "atoms_within_4_Å_of_the_defect_or_described_below,_by_their_numbers_in_this_cell,_xyz_in_Å": "the vacant site: 0.00 0.00 0.00; In 22: -0.43 1.31 -1.42; O 123: 0.93 -0.08 -2.24; In 47: 1.36 1.57 1.33; O 169: -1.91 -0.28 -1.59; O 119: 2.50 0.26 0.13; O 82: -0.95 -2.18 1.18; O 159: 0.54 2.67 -0.20; O 81: 0.17 0.75 2.75; In 18: -2.56 -1.30 0.17; O 168: 0.42 -2.63 -1.20; In 4: 2.24 -1.65 -1.05; Zn 69: -1.66 1.20 2.42; In 16: -0.55 -1.53 -2.84; O 138: -3.04 0.47 1.27; O 84: -2.20 2.47 -1.35; Zn 71: -0.67 -3.86 0.15; O 153: 2.52 -1.30 2.72; O 146: -1.85 3.06 1.64", "about_this_form": ["The film doesn't go back once this defect is undone, so its changes include a lasting rearrangement."], "O": "atom 82", "is": "the most changed O within 4 Å", "neighbours_(and_how_many_O_each_metal_has)": "Zn at 2.00 Å (5 O), In at 2.09 Å (6 O), In at 2.12 Å (6 O)", "from_the_defect_Å": 2.66, "in_the_perfect_film": "Zn at 1.98 Å (4 O), In at 2.14 Å (5 O), In at 2.15 Å (6 O), In at 2.39 Å (5 O)", "moved_from_there_Å": 0.46, "initial-state_shift_in_r²SCAN_eV": -0.67, "of_which_the_change_from_the_perfect_film_eV": -0.71, "absorption_in_the_perfect_film": {"cross-section_in_Mb_at_every_0.5_eV_from_528_eV": {"r²SCAN, whole hole": "0.00 0.00 0.00 0.00 0.01 0.05 0.14 0.35 0.62 0.75 0.80 0.76 0.69 0.73 0.80 0.81 0.76 0.67 0.56 0.55 0.67 0.73 0.67 0.58 0.50 0.48 0.45 0.41 0.42 0.45 0.46 0.45 0.41 0.36 0.34 0.35 0.33 0.31 0.33 0.36 0.36", "r²SCAN, half a hole": "0.00 0.00 0.00 0.01 0.05 0.11 0.23 0.43 0.61 0.79 0.89 0.76 0.66 0.77 0.94 0.99 0.92 0.76 0.65 0.73 0.84 0.87 0.82 0.70 0.65 0.60 0.53 0.51 0.53 0.55 0.56 0.53 0.48 0.43 0.43 0.41 0.36 0.37 0.40 0.39 0.38", "LAK, whole hole": "0.00 0.00 0.00 0.00 0.02 0.06 0.17 0.39 0.62 0.70 0.76 0.75 0.69 0.71 0.79 0.80 0.74 0.63 0.52 0.51 0.64 0.70 0.64 0.55 0.48 0.47 0.44 0.41 0.42 0.43 0.44 0.44 0.40 0.35 0.33 0.34 0.33 0.31 0.33 0.36 0.36"}, "peaks_in_eV_(and_Mb)": {"r²SCAN, whole hole": "533.1 (0.80), 535.3 (0.82), 538.4 (0.74), 543.1 (0.46)", "r²SCAN, half a hole": "532.9 (0.89), 535.5 (0.99), 538.5 (0.87), 542.8 (0.57)", "LAK, whole hole": "533.2 (0.78), 535.3 (0.81), 538.4 (0.70), 543.2 (0.45)"}, "edge_eV": {"r²SCAN, whole hole": 531.3, "r²SCAN, half a hole": 531.05, "LAK, whole hole": 531.22}, "mean_energy_eV": {"r²SCAN, whole hole": 538.37, "r²SCAN, half a hole": 538.45, "LAK, whole hole": 538.36}}, "absorption_with_the_defect": {"cross-section_in_Mb_at_every_0.5_eV_from_528_eV": {"r²SCAN, whole hole": "0.00 0.00 0.00 0.02 0.05 0.13 0.27 0.42 0.57 0.75 0.88 0.81 0.76 0.75 0.64 0.62 0.63 0.59 0.62 0.66 0.67 0.67 0.58 0.50 0.47 0.47 0.46 0.46 0.44 0.42 0.38 0.36 0.36 0.36 0.37 0.37 0.36 0.37 0.38 0.40 0.40", "r²SCAN, half a hole": "0.00 0.01 0.02 0.06 0.12 0.21 0.31 0.41 0.57 0.81 0.93 0.87 0.85 0.82 0.80 0.76 0.68 0.72 0.79 0.79 0.84 0.82 0.71 0.63 0.59 0.58 0.59 0.58 0.55 0.49 0.45 0.43 0.42 0.44 0.43 0.42 0.41 0.41 0.43 0.44 0.44", "LAK, whole hole": "0.00 0.00 0.00 0.02 0.07 0.15 0.30 0.42 0.55 0.73 0.86 0.79 0.75 0.74 0.64 0.62 0.61 0.55 0.57 0.61 0.64 0.65 0.57 0.49 0.47 0.46 0.45 0.44 0.44 0.42 0.39 0.37 0.36 0.35 0.36 0.36 0.36 0.37 0.38 0.39 0.38"}, "peaks_in_eV_(and_Mb)": {"r²SCAN, whole hole": "533.0 (0.88), 538.3 (0.68)", "r²SCAN, half a hole": "532.9 (0.93), 538.2 (0.85)", "LAK, whole hole": "533.0 (0.86), 538.3 (0.65)"}, "edge_eV": {"r²SCAN, whole hole": 530.92, "r²SCAN, half a hole": 530.67, "LAK, whole hole": 530.85}, "mean_energy_eV": {"r²SCAN, whole hole": 538.3, "r²SCAN, half a hole": 538.36, "LAK, whole hole": 538.29}}, "change_from_the_perfect_film_eV": {"edge": {"r²SCAN, whole hole": -0.38, "r²SCAN, half a hole": -0.37, "LAK, whole hole": -0.37}, "mean energy": {"r²SCAN, whole hole": -0.07, "r²SCAN, half a hole": -0.09, "LAK, whole hole": -0.07}}, "run_times": ["r²SCAN ground state, with core levels and field gradients, in VASP, 2 runs (173 to 174 atoms): 587 to 604 s each on 16 vCPUs (AMD EPYC).", "r²SCAN single point with a core hole, and its absorption at that density, in VASP, 2 runs (173 to 174 atoms): 2,499 to 3,033 s each on 16 vCPUs (AMD EPYC, Intel Xeon).", "r²SCAN single point with half a core hole, and its absorption at that density, in VASP, 2 runs (173 to 174 atoms): 1,838 to 2,531 s each on 16 vCPUs (Intel Xeon).", "LAK single point with a core hole, and its absorption at that density, in VASP, 2 runs (173 to 174 atoms): 1,477 to 2,797 s each on 16 vCPUs (AMD EPYC, Intel Xeon).", "LAK ground state, with core levels and field gradients, in VASP, 2 runs (173 to 174 atoms): 675 to 905 s each on 16 vCPUs (Intel Xeon)."]}